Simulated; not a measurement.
{"formula": "TiCoSb", "space_group": "F-43m", "property": "the elastic constants, and the bulk, shear and Young's moduli", "method": {"name": "small strains, starting from the crystal as relaxed in PBE+D3", "program": "our DFT code", "run_in": "PBE+D3", "as_run": ["Our DFT code strained the relaxed crystal, in PBE+D3."], "in_general": "The cell is strained slightly along each independent direction, its atoms are relaxed, and the elastic constants are read from the stresses, in the ground state's own method and magnetic order. The moduli are Hill's means for a dense polycrystal at 0 K. They say how a perfect crystal gives at first, and nothing of when it yields or breaks. Our DFT code, VASP or ABINIT gives the forces and stresses, and our own scripts fit the constants to them. Outside our DFT code they also relax the atoms, and they correct VASP's stress for its cutoff."}, "notes": ["Our DFT code strained the relaxed crystal, in PBE+D3."], "structure": {"cell": {"a": 5.82}, "sites": [["Ti", "4a", 0, 0, 0], ["Co", "4c", 0.25, 0.25, 0.25], ["Sb", "4b", 0.5, 0.5, 0.5]], "relaxed_in": "PBE+D3", "starting_structure": "a calculated one from the Materials Project"}, "values": {"bulk_modulus_in_GPa": 156, "shear_modulus_in_GPa": 83, "Young's_modulus_in_GPa": 212}, "notes_on_the_results": {"notes": ["Elastic constants in GPa (atoms relaxed under strains of about 1%): C₁₁ = 286, C₁₂ = 90.9, C₄₄ = 74.7.", "A polycrystal, by Hill's mean: bulk modulus 156 GPa, shear modulus 83.2 GPa, Young's modulus 212 GPa, Poisson's ratio 0.27."]}, "run_times": {"this_calculation": ["Our DFT code, PBE+D3 relaxation in a fixed cell for the elastic constants, 2 runs (3 atoms, 7×7×7 k-mesh, 3 steps): 6 s each on 4 vCPUs."]}}